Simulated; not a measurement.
{"formula": "CuRhF5", "space_group": "C2/c", "property": "magnetic ground state among collinear orders", "method": {"name": "r²SCAN+rVV10", "program": "dft", "known_error": "On insulators without a U in our tests, it told rightly whether a magnet has a net moment or is an antiferromagnet in 124 of 135, missed measured ordered moments by 0.4 μB on average, and gave an order to 9 of 22 that really have none. Its competing phases and elements may have used any of our builds. Put on one zero, their energies agreed within 0.13 meV per atom in nine of ten, but about one magnetic run in fifty ended in another state."}, "notes": ["The moments are spins alone, and a site's is that within a sphere whose radius is about 0.4 of its atom's shortest bond.", "A label such as F2 counts that element's sites, in the structure's order.", "Without a U, the gap in r²SCAN+rVV10 of a compound with moments on an open d shell can be several times too narrow."], "caution": "Some of these results are doubtful; see the notes after them.", "structure": {"cell": {"a": 5.662, "b": 8.948, "c": 7.121, "beta": 105.27}, "sites": [["Cu", "4e", 0, 0.4633, 0.25], ["Rh", "4a", 0, 0, 0], ["F", "4e", 0, 0.0952, 0.25], ["F", "8f", 0.1728, 0.4035, 0.952], ["F", "8f", 0.2204, 0.1583, 0.6419]], "relaxed_in": "r²SCAN+rVV10", "starting_structure": "a calculated one from the Alexandria database"}, "values": {"magnetic_order": "antiferromagnetic", "kind_of_order_is_decided_in_this_method": false, "net_moment_μB_per_formula_unit": 0.0, "site_moments_μB": {"Cu": [0.75, -0.75], "F2": [0.06, -0.06], "F3": [0.06, -0.06]}, "list_of_orders": [{"order": "the ground state's order (spins opposed in none of the Cu–Cu pairs at 3.62 Å, half at 5.29 Å and half at 5.47 Å)", "energy_meV_per_magnetic_atom": -0.4}, {"order": "parallel spins", "energy_meV_per_magnetic_atom": 0}, {"order": "spins opposed in none of the Cu–Cu pairs at 3.62 Å, all at 5.29 Å and all at 5.47 Å", "energy_meV_per_magnetic_atom": 0.1}, {"order": "spins opposed in half of the Cu–Cu pairs at 3.62 Å, half at 5.29 Å and none at 5.47 Å", "energy_meV_per_magnetic_atom": 0.3}, {"order": "spins opposed in all of the Cu–Cu pairs at 3.62 Å, all at 5.29 Å and none at 5.47 Å", "energy_meV_per_magnetic_atom": 0.7}]}, "ground_state": {"method": "r²SCAN+rVV10", "program": "dft", "energy_above_hull_meV_per_atom": 135}, "notes_on_the_results": {"notes": ["By their coarse meshes of k-points, the list's energies can be several meV off.", "The magnetic order is undecided, since the lowest states are too close to rank with confidence. One of them has a net moment of 1.0 μB per formula unit, and the values are for another. Spins are parallel out to 3.62 Å, and opposed in half of the Cu–Cu pairs at 5.29 Å and in half at 5.47 Å. The spins form alternating (110) layers, 4.7 Å apart.", "This is the lowest state found from 16 collinear starts. The list's distances and energies, per Cu, are from rougher runs with fewer k-points, on the structure relaxed from parallel spins. With the two compared states relaxed and with the full k-points, this state lies 0.4 meV per Cu below parallel spins. The gap depends on the order: in r²SCAN+rVV10 and on the same k-points, another state, with a net moment of 1.0 μB per formula unit, has a gap that is 0.05 eV narrower. The list leaves out further states, from +0.4 up."]}}